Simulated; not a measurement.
{"formula": "Ba2AlPaO6", "space_group": "Fm-3m", "property": "band gap", "method": {"name": "HSE06, without phonons or spin–orbit coupling, but for the values that name the coupling", "program": "dft", "known_error": "In our three tests on gaps that end in an empty f level, HSE06 without spin–orbit coupling lay 0 to 1.1 eV above the measured optical gap."}, "notes": ["HSE06's band edges were sought on its k-mesh, at points where the ground state's bands lie at or near their edges, and where its own levels pointed to a narrower gap. So a place that symmetry doesn't fix is usually taken from those bands, and is only rough.", "The change that spin–orbit coupling makes to the gap is from HSE06 made self-consistent with it.", "Coordinates of k are in the reciprocal axes of the conventional cell.", "The remaining notes are on the crystal's structure and ground state.", "Few compounds of Pa have been made, so a missing competing phase is likelier than usual."], "structure": {"cell": {"a": 8.275}, "sites": [["Ba", "8c", 0.25, 0.25, 0.25], ["Al", "4a", 0, 0, 0], ["Pa", "4b", 0.5, 0.5, 0.5], ["O", "24e", 0.2365, 0, 0]], "relaxed_in": "r²SCAN", "starting_structure": "a calculated one from the Alexandria database"}, "values": {"band_gap_eV": 5.13, "gap_type": "indirect, but nearly direct", "valence_top_at": "near k = (0.96, 0.26, 0.26)", "conduction_bottom_at": "X", "least_direct_gap_eV": 5.15, "least_direct_gap_at": "near k = (0.96, 0.26, 0.26)", "band_gap_with_spin_orbit_eV": 4.97, "least_direct_gap_with_spin_orbit_eV": 5.0}, "ground_state": {"method": "r²SCAN", "program": "dft", "energy_above_hull_meV_per_atom": 12, "band_gap_eV": 3.57, "band_gap_with_spin_orbit_eV": 3.4, "magnetic_order": "none"}, "notes_on_the_results": {"notes": ["At their nearest, the two edges' k-points lie 0.28 Å⁻¹ apart."]}, "run_times": {"this_property": ["HSE06 single point with band energies, 2 runs (10 atoms): 13 s (3×3×3 k-mesh, bands at 2 k-points) and 33 s (4×4×4 k-mesh, bands at 3 k-points) on 16 vCPUs (Intel Xeon).", "HSE06+SOC single point with band energies (10 atoms, 3×3×3 k-mesh, bands at 2 k-points): 66 s on 16 vCPUs (Intel Xeon).", "Together these used 30 vCPU-minutes."]}}